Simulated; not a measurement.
{"material": "amorphous Al₀.₈Y₀.₂O₁.₅ on Ge", "family": "amorphous insulators on silicon, germanium and other cubic channels", "design": {"channel": "Ge", "host": "Al", "guest": "Y", "share": 0.2, "nitrogen": 0}, "what": "band alignment of amorphous Al₀.₈Y₀.₂O₁.₅ and Ge(001), as the mean of 10 stacks", "method": "A stack is periodic, with two abrupt interfaces on Ge(001), and has no native oxide, interlayer or hydrogen. No fixed charge is added. The insulator has just enough extra anions to take the electrons of the faces' cut bonds. The insulator was melted and quenched between the faces by the learned potential PET-MAD, with every mass set to 25 u, under restraints that keep the channel whole, its back bonds free of anions, the anions apart and the film unpolarised. Then r²SCAN relaxed it for up to about eight steps at one k-point, with the channel's inner planes held, and lined up the two sides by the potentials at their atoms. The insulator's edges are medians over 6 cells of the glass alone, which PET-MAD quenched and r²SCAN relaxed. They are from PBE0 with 1/ε∞ of exact exchange, in one snapshot of PET-MAD's zero-point and 300 K vibrations. The channel's edges are HSE06's at r²SCAN's lattice, with the valence edge raised as spin–orbit coupling raises r²SCAN's. The code is our DFT code, but for the channel's lattice and spin–orbit shift and the glass's ε∞, which are VASP's. VASP is version 6.6.1, in our patched build r9 for the channel, and our patched build r10 for the permittivity. Stacks and cells of the glass are tested by their structures, with limits of our own, and those that fail are left out of the means. A stack fails if no chain of bonds leads through its insulator, if it holds a molecule of N₂, or if it partly crystallised. A cell of the glass fails for either of the last two reasons, and also counts as partly crystallised if neighbouring cations' bond-order vectors q₆ overlap by over 0.5 on average. One with a bond between two anions is also run in r²SCAN on 2×2×2 k-points, and fails unless it has a gap of at least 0.5 eV there. Any that fail several tests are counted under only one. The method's own check against measurements was made without these tests. PET-MAD gives forces in two ways, as the gradient of its energy and by a quicker direct prediction, which needn't agree with it. The glass alone was quenched with the gradient. The stacks, and the glasses in the method's own check against measurements, were quenched with the direct forces. On average, the middles of the stacks' films are 88% as dense as the glass. In 5 of the 10 stacks that count, the potential bends inside the channel as if that had lost electrons to the film. The optical permittivity is from r²SCAN in VASP.", "check_against_measurements": {"summary": "This method failed its check, against internal photoemission from one group on 12 channels and photoemission from seven groups on silicon. Between channels, a change in the insulator's conduction edge over the channel's valence edge was 0.68 eV off (root mean square), where 0.5 was allowed and predicting no change gives 0.70. A change of insulator was 0.69 eV off for electrons, against 0.64, and 0.87 for holes, against 0.92. Without silica, both were about twice as far off as predicting no change. Against internal photoemission, the conduction edges of insulators other than silica lay 0.5 eV too low on silicon, on average, and 0.5 eV too high on germanium. Barriers for holes were 0.7 eV too high on average, and Al₂O₃'s and HfO₂'s on silicon 0.9 to 2.3 eV too high. Nine of the alloy channels weren't compared, SiGe among them. The channel's gap, which the barrier for electrons subtracts, is unchecked, as are the density, the permittivity and the bonds.", "properties": {}}, "caveats": ["The potential feels no long-range field, and it sets where the ions near the interface end up, and so the interface's dipole. Melting eight pairs again in r²SCAN moved their mean barriers by up to 0.7 eV, and the standard errors leave that out.", "A stack has a gap if r²SCAN gives it over 0.3 eV at its one k-point. The others are averaged in, and the mean is unsound if they are the majority.", "By our own rule, a cell is partly crystallised if its cations' strongest Bragg peak is over half a perfect crystal's. Glassy ones have 0.15 to 0.4 of it, and some lie between.", "The hybrid's gaps of these glasses can miss those of real films by about 2 eV either way. Silica's is 9.9 eV against a measured 8.9 (Afanas'ev and Stesmans, 2000)."], "percent_of_stacks_with_a_gap": 60.0, "channel_gap_ev": 0.618, "values": {"electron_barrier_ev": null, "hole_barrier_ev": null, "insulator_gap_ev": 6.885, "density_g_cm3": 3.554, "optical_permittivity": 2.969}, "standard_errors_of_sampling": {"electron_barrier_ev": null, "hole_barrier_ev": null, "insulator_gap_ev": 0.071, "density_g_cm3": 0.039, "optical_permittivity": 0.029}, "standard_deviation_between_stacks_ev": null, "with_the_glass_edges_from": {"r2scan": {"electron_barrier_ev": null, "hole_barrier_ev": null}, "hse06": {"electron_barrier_ev": null, "hole_barrier_ev": null}, "dielectric_dependent_pbe0_at_rest": {"electron_barrier_ev": null, "hole_barrier_ev": null}}, "tests_of_the_structures": {"stacks": {"calculated": 10, "passed": 10}, "cells_of_the_glass": {"calculated": 6, "passed": 6}}, "definitions": "The barrier for holes is the channel's valence edge less the insulator's, and that for electrons is the insulator's conduction edge less the channel's. By our own rule, the glass's valence edge passes over one filled level for every 20 anions, which in oxides usually puts it 0.2 to 0.7 eV under the highest, and with nitrogen can put it further. Its conduction edge passes over up to as many empty levels that are spread over fewer than ten atoms.", "notes_on_the_results": {"why_null": "Values of electron_barrier_ev, hole_barrier_ev and standard_deviation_between_stacks_ev that aren't known to be sound are left out."}, "run_times": ["r²SCAN and HSE06 on the channel's crystal in our DFT code (8 atoms): 44 s on 16 vCPUs (Intel Xeon).", "melt and quench of the insulator on the channel with PET-MAD, 10 runs (254 atoms): 640 to 1,597 s each on 16 vCPUs (AMD EPYC, Intel Xeon).", "r²SCAN relaxation of the stack in our DFT code, 10 runs (254 atoms): 214 to 675 s each on 16 vCPUs (AMD EPYC).", "melt, quench and vibrations of the glass with PET-MAD, on its energy's gradient, 6 runs (115 atoms): 5,129 to 5,191 s each on 4 vCPUs (AMD EPYC).", "r²SCAN relaxation of the glass in our DFT code, 6 runs (115 atoms): 86 to 581 s each on 16 vCPUs (AMD EPYC, Intel Xeon).", "levels of the glass in our DFT code, once with HSE06 and twice with dielectric-dependent PBE0, 6 runs (115 atoms): 126 to 533 s each on 16 vCPUs (AMD EPYC, Intel Xeon)."]}